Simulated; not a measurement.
{"formula": "Sr2CuF8", "space_group": "P-1", "property": "orbital make-up of the electronic states", "method": {"name": "r²SCAN, with Löwdin's projections of the states", "program": "our DFT code", "known_error": "In our tests on 61 crystals, our DFT code and VASP agreed within 0.05 eV on a centre and 1 point on a share nine times in ten, but another choice of orbitals often changes a share by 10 to 60% of itself, and typically moves a centre by 0.1 eV, or by 0.3 for an early metal's d and 0.7 for a metal's p."}, "notes": ["Our DFT code projects the states on free atoms' orbitals, made orthogonal by Löwdin's method, and our own script averages over energy, so counts and shares are approximate.", "A shell's centre is the mean energy of the middle 80% of its filled states, over all its element's atoms, and its marks are the means around their 10% and 90% points. Its count includes its share of the bonds, so a formally empty shell has one too.", "What a shell has below the lowest energy that is counted, as in the 2s bands of N, O and F, is left out, so its count can be short.", "Energies are from the valence-band top, and states are counted down to −12 eV. A shell may have gaps between its marks, so its centre is a mean and needn't be a level. Weight in a distant band can pull a mark far out, and the centre too.", "The shares of the highest filled and the lowest empty state are means over any states that are degenerate with them. Those within 0.3 eV can differ, since a flatter band nearby can outweigh that state.", "The rest of the states lies in shells that aren't named, such as most elements' outer s, or in no orbital, as between the atoms. Most metals' empty p shells aren't projected on, so their neighbours' counts and shares take in part of that weight.", "The empty d shell of Sr is projected on for the shares, and not for the counts.", "The d shell of Sr is wide enough to take in part of the neighbours' states, so its weight in the filled states can be too high.", "The remaining notes are on the crystal's structure and ground state.", "Where the moments lie on non-metals, the gap in r²SCAN can be far narrower than a hybrid functional's.", "r²SCAN can choose the wrong magnetic order, or give one to a crystal that really has none."], "caution": "The crystal's structure or ground state is in some doubt; see the notes after the results.", "values": {"filled_shells": {"Cu 3d": {"electrons_per_atom": 8.8, "centre_eV": -2.64, "lower_mark_eV": -5.3, "upper_mark_eV": -0.6}, "F 2p": {"electrons_per_atom": 5.6, "centre_eV": -2.0, "lower_mark_eV": -4.4, "upper_mark_eV": -0.5}}, "shares_within_0.3_eV_of_the_valence_band_top_percent": {"F 2p": 76, "Cu 3d": 22, "Sr 4d": 1, "the rest": 2}, "shares_within_0.3_eV_of_the_conduction_band_bottom_percent": {"F 2p": 55, "Cu 3d": 41, "Sr 4d": 1, "the rest": 3}, "shares_of_the_highest_filled_state_percent": {"F 2p": 81, "Cu 3d": 18, "the rest": 1}, "shares_of_the_lowest_empty_state_percent": {"F 2p": 52, "Cu 3d": 44, "Sr 4d": 1, "the rest": 4}, "other_spins_edge_below_the_valence_band_top_eV": 0.1, "other_spins_edge_above_the_conduction_band_bottom_eV": 0.02, "top_and_bottom_have_opposite_spins": false}, "structure": {"cell": {"a": 4.546, "b": 4.897, "c": 7.328, "alpha": 71.6, "beta": 76.77, "gamma": 82.43}, "sites": [["Sr", "2i", 0.3426, 0.4345, 0.3074], ["Cu", "1a", 0, 0, 0], ["F", "2i", 0.2304, 0.694, 0.962], ["F", "2i", 0.1874, 0.3838, 0.6692], ["F", "2i", 0.3093, 0.9198, 0.5055], ["F", "2i", 0.7576, -0.0401, 0.8575]], "relaxed_in": "r²SCAN", "starting_structure": "a calculated one from the Alexandria database"}, "ground_state": {"method": "r²SCAN", "program": "our DFT code", "energy_above_hull_meV_per_atom": 87, "magnetic_order": "ferromagnetic", "kind_of_order_is_decided_in_this_method": false}, "notes_on_the_results": {"notes": ["The remaining notes are on the crystal's structure and ground state.", "The crystal's relaxation moved far from the starting structure.", "Started from a learned potential's guess instead, DFT relaxes the crystal into another form, with space group P-1 and 12.85 Å³ per atom, which is 63 meV per atom lower, and which the energy above the hull doesn't count.", "The magnetic order is undecided, since the lowest states are too close to rank with confidence.", "The gap depends on the order: in r²SCAN and on the same k-points, another state, with opposed spins and no net moment, has a gap that is 0.06 eV wider."]}, "run_times": {"this_property": ["Our DFT code, r²SCAN single point with density of states, 2 runs (11 atoms, 144 k-points, 1,248-point k-mesh for the density of states, spin-polarised): 70 s each on 16 vCPUs (AMD EPYC).", "Of these, the runs added for the analysis of the shells (methods run: r²SCAN) used 19 vCPU-minutes.", "Of these, the runs added for the analysis of the band edges (methods run: r²SCAN) used 19 vCPU-minutes.", "A calculation may also rest on runs that weren't added for it."]}}